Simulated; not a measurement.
{"formula": "Sn3AsSe2", "space_group": "I4/mmm", "property": "optical response and colour of a metal", "method": {"name": "r²SCAN+rVV10", "program": "dft", "known_error": "In our tests on 21 metals, its reflectance near 633 nm missed the measured one by 4 percentage points in the median, but by 19 to 28 in copper, TiN and AuAl₂, and in an earlier test by 38 in VN."}, "notes": ["The spectrum is that of independent particles, without local fields or spin–orbit coupling. The free electrons' damping isn't calculated, but taken as 0.1 eV. The transitions between bands are smeared by 0.1 eV, and their lifetimes, which would smooth peaks and dips, are left out.", "A reflectance is a flat surface's at normal incidence, and the colour is that of its mirror reflection in daylight. They and ε are means over polarisations. The film is free-standing and has that mean ε, and the sunlight is AM1.5G. The sphere is far smaller than the wavelength, and a value for a range is a mean over photon energy.", "The lowest plasmon is taken as the first energy at which ε₁ rises through zero with an ε₂ under 2, or under 5 if that zero is sharp. The strongest peak of energy loss can lie far higher. Over 8 eV ε₁ often grazes zero, so the plasmon can be many eV wide, and another zero could have counted. Its energy hasn't been tested against measurement."], "structure": {"cell": {"a": 4.14, "c": 17.946}, "sites": [["Sn", "2a", 0, 0, 0], ["Sn", "4e", 0, 0, 0.3392], ["As", "2b", 0, 0, 0.5], ["Se", "4e", 0, 0, 0.1646]], "relaxed_in": "r²SCAN+rVV10", "starting_structure": "a calculated one from the Alexandria database"}, "values": {"unscreened_plasma_energy_of_free_electrons_eV": 4.21, "least_unscreened_plasma_energy_over_polarisations_eV": 2.26, "polarisation_of_plasmon_and_onset": "across c", "lowest_plasmon_eV": 15.79, "interband_onset_eV": null, "reflectance_percent": {"450 nm": 66, "550 nm": 69, "633 nm": 65, "650 nm": 65}, "permittivity_at_633_nm": {"ε1": 3.1, "ε2": 45}, "interband_ε2": {"0.5 eV": 37, "0.75 eV": 33, "1 eV": 27, "1.25 eV": 30, "1.5 eV": 28, "2 eV": 45, "3 eV": 18, "5 eV": 3.9}, "colour_CIELAB": {"L*": 86, "a*": -2, "b*": 2, "C*": 3}, "sunlight_absorbed_by_an_opaque_piece_percent": 37, "daylight_through_a_10_nm_film_percent": 10, "width_of_hyperbolic_range_eV": 0.0, "absorption_of_a_small_sphere_in_water_um2_per_um3": {"400 to 700 nm": 9.2, "700 to 1350 nm": 3.2}, "mean_interband_ε2_from_800_to_2500_nm": 31}, "ground_state": {"method": "r²SCAN+rVV10", "program": "dft", "energy_above_hull_meV_per_atom": 52, "magnetic_order": "none"}, "notes_on_the_results": {"notes": ["The free electrons' plasma energy is 4.21 eV (4.9 across c and 2.3 along c). The plasmon is given for light polarised across c, where the crystal conducts best. That polarisation's ε₁ first rises through zero at 0.87 eV, but with an ε₂ of 35 that is too damped to count as a plasmon. The lowest zero that is sharp, or has little loss, is the plasmon at 15.79 eV.", "Up to 8 eV, the mean ε₂ of the transitions between bands has local peaks of 38 at 0.6 eV, 35 at 1.2 eV and 45 at 1.9 eV. For light polarised across c, the ε₂ of the transitions between bands is already over 1 at 0.3 eV, the lowest energy that is looked at, so no onset is given. A clear window, in which it stays under 1 just above the plasmon, is looked for only where the plasmon lies under 5 eV.", "At 633 nm, by axis, ε is −2.0 + 42i across c and 13 + 51i along c.", "The absorption of a small sphere of it in water has no strong, clear peak between 0.5 and 5 eV, but rises to 129 μm² per μm³ by 5 eV. The sphere's plasmon needs ε₁ near −3.5 and a small ε₂.", "From 0.3 eV, the lowest energy that is looked at, to 0.87 eV, ε₁ is negative for one polarisation and positive for another, and that is the widest of several such stretches. But to count as hyperbolic it has to be larger in size than ε₂ in both, and no such range is 0.05 eV wide. Within that stretch it comes nearest at 0.36 eV, where ε is −119 + 70i across c and 30 + 53i along c."]}, "run_times": {"this_property": ["r²SCAN+rVV10 single point with independent-particle optics (6 atoms, 512 k-points, 88 bands, k·p interpolation between the k-points): 63 s on 4 vCPUs (AMD EPYC)."]}}